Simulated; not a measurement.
{"formula": "Ba3Fe(BO3)3", "space_group": "R-3", "property": "refractive index and optical absorption", "method": {"name": "r²SCAN+U by independent particles, moved to HSE06's gap, without excitons, local fields, phonons or spin–orbit coupling", "program": "dft", "known_error": "We have no test on magnets, and in our tests on 54 other crystals with direct gaps over 1.2 eV, it missed the refractive index measured below the gap by 3% on average."}, "notes": ["In a magnet one shift for all transitions is crude, and those within an ion's own shell, which colour many such crystals, are missing.", "The onsets share the error of HSE06's gap. In our tests on 44 magnetic insulators of 3d metals, HSE06 missed the measured gap, mostly an edge of absorption, by 0.7 eV on average, and was usually too wide.", "Coordinates of k are in the reciprocal axes of the conventional cell.", "The remaining notes are on the crystal's structure and ground state.", "In our tests on oxides, the gap in r²SCAN with a U missed measured ones by 0.5 eV on average, and was about as often too wide as too narrow.", "r²SCAN+U can choose the wrong magnetic order, or give one to a crystal that really has none."], "values": {"refractive_index_at_long_wavelengths": 1.82, "electronic_permittivity": 3.33, "refractive_index_at_589_nm": 1.86, "refractive_index_at_589_nm_by_polarisation": {"across c": 1.85, "along c": 1.88}, "birefringence_at_long_wavelengths": 0.025, "birefringence_at_589_nm": 0.032, "abbe_number": 32, "onset_of_direct_absorption_at_1_per_μm_eV": 3.74, "onset_above_band_gap_eV": 0.02, "onset_of_direct_absorption_at_10_per_μm_eV": 4.17, "direct_absorption_at_589_nm_per_μm": 0, "efficiency_of_an_ideal_solar_cell_0.5_μm_thick_by_direct_absorption_percent": 0.4}, "structure": {"cell": {"a": 12.65, "c": 9.223}, "sites": [["Ba", "18f", 0.0389, 0.4717, 0.3036], ["Fe", "3a", 0, 0, 0], ["Fe", "3b", 0, 0, 0.5], ["B", "18f", 0.0535, 0.1794, 0.2331], ["O", "18f", 0.0134, 0.2572, 0.1898], ["O", "18f", 0.0288, 0.8869, 0.1372], ["O", "18f", 0.0477, 0.1515, 0.3797]], "relaxed_in": "r²SCAN+U (U = 2.5 eV on Fe)", "starting_structure": "a guess, made by putting other elements into another crystal's structure, and relaxing or resizing it with learned potentials"}, "ground_state": {"method": "r²SCAN+U", "program": "dft", "energy_above_hull_meV_per_atom": 0, "magnetic_order": "ferrimagnetic"}, "notes_on_the_results": {"notes": ["Every transition is moved up by 1.12 eV, which makes the least direct gap 3.72 eV, as in HSE06. That is also its band gap.", "The transition across r²SCAN+U's least direct gap, at the zone-boundary point k = (0.5, 0, 0.5), is weak: its Kane energy 2|p|²/m is 0.03 eV, as a mean over polarisations (0.02 across c and 0.05 along c). That is summed over the 2 transitions within about 0.03 eV of the lowest. No transition at that point up to 3.0 eV higher has a mean Kane energy of 1 eV.", "The polarisations' onsets lie close together: their spread, from where one reaches 1 per μm to where all do, is 0.02 eV.", "Up to 11 eV, the mean ε₂, smoothed, has peaks of 0.80 at 4.2 eV, 1.2 at 5.4 eV, 1.4 at 6.1 eV and 4.0 at 10.5 eV.", "The remaining notes are on the crystal's structure and ground state.", "Its opposed Fe moments are equal, as in an antiferromagnet, and it counts as ferrimagnetic only because no symmetry relates their sites."]}, "run_times": {"this_property": ["HSE06 single point with band energies (32 atoms, 3×3×3 k-mesh, bands at 4 k-points, spin-polarised): 1.9 min on 16 vCPUs (AMD EPYC).", "r²SCAN+U single point with independent-particle optics, 2 runs (32 atoms, 128 k-points, spin-polarised): 56 s (1 k-point for the optics, 90 empty bands) and 59 min (133 empty bands) on 16 vCPUs (AMD EPYC).", "Together these used 16 vCPU-hours."]}}